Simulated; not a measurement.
{"step": "H2O* → OH* + H*", "covered_by": "chd*, 3 in the cell, or 1.9 a nm²", "abbreviations": {"chd": "1,3-cyclohexadiene, C6H8"}, "face": "Ru(0001)", "about": "Part of a network of reactions for the thermal atomic layer deposition of Ru on itself. The slab was cut from the crystal at rev-vdW-DF2's lattice (a = 2.711, c = 4.276 Å), and is 6.4 Å thick, with its lowest 50% of atoms held. In rev-vdW-DF2's tests of this slab with Cl, CO and an adatom, a finer k-mesh than the energies' moved an energy of adsorption by up to 0.01 eV (0.5%), a wider cell (where the site was the same) by 0.01 eV (0.6%), and more held layers by 0.07 eV (3.3%), where the percentages are of those energies' mean size.", "method": "Plane-wave PAW DFT in our DFT code. rev-vdW-DF2 made the structures and vibrations, from starts that learned potentials proposed, and r²SCAN+rVV10, optB88-vdW and RPBE are single points on those structures. optB88-vdW is close kin to rev-vdW-DF2, so their agreement shows little. RPBE has no dispersion, so it binds large fragments too weakly, to the slab and to each other. A star marks what is adsorbed. Energies are electronic, with no zero-point energy unless they say so. PET-MAD ran with D3 dispersion. The slab is Ru100, with its lowest 50 atoms held, in a cell of 1.59 nm² by 22.5 Å, with a dipole correction. Its k-mesh is 2×2 shifted for structures and 3×3 shifted for energies, which are extrapolated from a Gaussian smearing of 0.2 eV. Each energy had a search for lower electronic states. rev-vdW-DF2's also tested for a magnet, and the other methods have spin only where it found one. In a bond or a structure the slab's atoms are marked (s) and the layer's (l), and z is from the slab's highest atom under the layer alone. Atoms count as bonded within 1.22 times the sum of their covalent radii plus 0.1 Å, and hollows of different stacking aren't told apart. Wavenumbers are with the slab held still, so by the reduced mass the stretch of a bond to one of its atoms is too low, by up to about half where that atom is much the lighter. The layer is held still too, so the stretch of a heavy atom's bond to one of its light atoms can be several times too low. The layer's copies are spectators, and whatever the equation names is added to them. Every structure has that same count, which stay whole on the slab but are arranged anew, and its energy is taken against the layer alone, as its own search arranged it, which needn't be the lowest way. What is added can squeeze the spectators into the rest of a small cell, which can cost more than on a wide face at this coverage. Only a metal atom that is added, bare or in a complex, may bond to spectators, and not if one of its ligands is their like. Any other bond to one counts as another species, and so as another step. Whether such a layer would form, or last at a process's temperature, isn't tested here. Each reactant and product is at its lowest found, in a cell of its own with the whole layer.", "the_layer_alone_in_rev-vdW-DF2": {"copies_by_their_bonds": {"C to 1 Ru (×3); C to 2 Ru; H to 1 Ru": 3}}, "search": "The learned potential PET-MAD began 18 scans and 40 guesses with the bonds half made, tried tops in 64 further arrangements of the spectators, and refined the lowest. DFT tried 3 of its lowest paths, and a lower one may exist. Moves between sites, of the spectators too, are taken to be faster than the step.", "known_errors": ["Against 15 barriers of small molecules on Ru, Rh, Ir and NiAl, derived from measurements (three are those of functionals that match molecular beams, one of them RPBE), the mean absolute error was 0.41 eV (46% of the mean size) in rev-vdW-DF2, 0.50 (55%) in r²SCAN+rVV10, 0.35 (39%) in optB88-vdW and 0.16 (18%) in RPBE. On average rev-vdW-DF2 put the 7 from the gas 0.56 eV (77%) too low, the 5 splittings on the surface 0.29 eV (31%) too low and the 3 recombinations 0.28 eV (22%) too high. In rev-vdW-DF2, 29 differences between them of over 0.2 eV (0.87 on average) were 58% off, and 86% had the right sign. So rev-vdW-DF2 missed our pass mark (0.2 eV and 25%, with differences under 50% off and 85% right in sign). RPBE met it. Trends between faces are barely tested. No measured case had a halogen, a precursor or a large ligand, or was on Mo or a silicide.", "That check is of clean faces. Among spectators only two values were checked, water's binding among O on Ru and CO's barrier to burning among O on Rh (with 0.44 of a layer, against the measured 0.5), and the mean absolute error was 0.18 eV (20% of the mean size) in rev-vdW-DF2, 0.33 (37%) in r²SCAN+rVV10, 0.18 (21%) in optB88-vdW and 0.27 (30%) in RPBE. These are too few for a pass.", "A lower arrangement may exist. A fragment that is no step's reactant has seldom had such a start.", "Of 161 random states and tops on covered faces, a search twice as long from another seed found one lower by over 0.1 eV for 29 (18%), by 1.12 eV at most, and only a higher one for 25. It found one for 1 of the 2 that had none.", "In 14 random cases with no spin in the narrower cells, VASP's r²SCAN+rVV10 gave the saddles' heights over their two ends within 0.008 eV of this program's on average (1.0% of their mean size), and 0.04 eV at worst."], "outcome": "The top is a saddle that was converged on DFT's forces, with a negative curvature along its mode. DFT relaxations from its two sides gave the structures before and after it. Those could stop at 0.05 eV/Å, so either may be a shelf and no true minimum.", "top_above_the_reactants_eV": {"covered": {"rev-vdW-DF2": 0.6, "r²SCAN+rVV10": 0.63, "optB88-vdW": 0.63, "RPBE": 0.69, "range": "0.09 eV, 14% of their mean size (0.03 eV without RPBE)"}, "clean": {"rev-vdW-DF2": 0.81, "r²SCAN+rVV10": 0.87, "optB88-vdW": 0.84, "RPBE": 0.89}}, "top_above_the_free_molecule_eV": {"covered": {"rev-vdW-DF2": 0.08, "r²SCAN+rVV10": -0.01, "optB88-vdW": 0.12, "RPBE": 0.67, "range": "0.68 eV, 309% of their mean size (0.13 eV without RPBE)", "signs": "too near zero to tell"}, "clean": {"rev-vdW-DF2": 0.2, "r²SCAN+rVV10": 0.12, "optB88-vdW": 0.23, "RPBE": 0.72}}, "top_above_the_products_eV": {"covered": {"rev-vdW-DF2": 1.21, "r²SCAN+rVV10": 1.3, "optB88-vdW": 1.22, "RPBE": 1.19, "range": "0.11 eV, 9% of their mean size (0.09 eV without RPBE)"}, "clean": {"rev-vdW-DF2": 1.34, "r²SCAN+rVV10": 1.49, "optB88-vdW": 1.33, "RPBE": 1.17}}, "reaction_energy_eV": {"covered": {"rev-vdW-DF2": -0.61, "r²SCAN+rVV10": -0.66, "optB88-vdW": -0.58, "RPBE": -0.5, "range": "0.16 eV, 27% of their mean size (0.08 eV without RPBE)", "signs": "agree"}, "clean": {"rev-vdW-DF2": -0.53, "r²SCAN+rVV10": -0.62, "optB88-vdW": -0.49, "RPBE": -0.28}}, "rise_of_the_top_from_the_clean_face_eV": {"rev-vdW-DF2": -0.11, "r²SCAN+rVV10": -0.13, "optB88-vdW": -0.11, "RPBE": -0.04, "range": "0.09 eV, of values near zero (0.02 eV without RPBE)", "signs": "agree"}, "rates": {"about": "By transition-state theory, at kT/h over the highest in free energy of the top and the two sides, with no tunnelling, diffusion or count of equivalent paths. Where two fragments meet, a constant is per site, and is to be multiplied by both coverages. The adsorbate's atoms vibrate harmonically on a rigid slab, with imaginary modes and those under 50 cm⁻¹ raised to that, which understates the entropy of what is loosely bound. They leave out the layer's own vibrations and the entropy of its arrangements.", "°C": [200, 300, 400], "forward": {"rev-vdW-DF2_zero_point_change_to_the_top_eV": -0.2, "rev-vdW-DF2_prefactor_over_the_top_at_300_°C_per_s": "3.4e+12", "log10_rate_constant_per_s": {"rev-vdW-DF2": [8.2, 9.0, 9.6], "r²SCAN+rVV10": [7.8, 8.7, 9.3], "optB88-vdW": [7.8, 8.7, 9.3], "RPBE": [7.3, 8.2, 8.9], "range": [0.9, 0.8, 0.7], "range_without_RPBE": [0.4, 0.3, 0.3]}}, "backward": {"rev-vdW-DF2_zero_point_change_to_the_top_eV": -0.09, "rev-vdW-DF2_prefactor_over_the_top_at_300_°C_per_s": "2.3e+13", "log10_rate_constant_per_s": {"rev-vdW-DF2": [1.3, 3.5, 5.0], "r²SCAN+rVV10": [0.4, 2.7, 4.4], "optB88-vdW": [1.2, 3.4, 5.0], "RPBE": [1.5, 3.7, 5.2], "range": [1.1, 1.0, 0.8], "range_without_RPBE": [0.9, 0.8, 0.6]}}, "from_the_gas": {"about": "Of an ideal gas that is trapped at every collision, and then either leaves or takes this step, on 15 sites a nm². It assumes a free way to where the path begins, which may be a ready hole in the layer, so the real chance may be orders of magnitude lower.", "collisions_per_site_and_s_at_10_Pa": [19000.0, 17000.0, 16000.0], "log10_chance_per_collision_if_the_way_in_is_free": {"rev-vdW-DF2": [-2.2, -2.2, -2.2], "r²SCAN+rVV10": [-1.3, -1.4, -1.5], "optB88-vdW": [-2.5, -2.5, -2.4], "RPBE": [-8.5, -7.4, -6.6], "range": [7.2, 6.0, 5.1], "range_without_RPBE": [1.2, 1.1, 0.9]}}}, "in_rev-vdW-DF2": {"apart": {"H2O*": "O to 1 Ru", "H*": "H to 3 Ru", "OH*": "O to 2 Ru"}, "along_the_path": {"before": {"eV_against_the_top_on_the_structures_mesh": -0.6, "parting_O1–H2_Å": 0.99, "bonded": "O to 1 Ru"}, "top": {"eV_against_the_top_on_the_structures_mesh": 0.0, "parting_O1–H2_Å": 1.43, "bonded": "O to 1 Ru; H to 1 Ru"}, "after": {"eV_against_the_top_on_the_structures_mesh": -1.18, "parting_O1–H2_Å": 3.57, "bonded": "O to 2 Ru; H to 3 Ru"}}, "at_the_top": {"bonds_to_the_slab_Å": {"O1–Ru(s)": [2.17], "H2–Ru(s)": [1.96]}, "own_bonds_Å": {"O1–H3": 0.98}, "bader_charge_e": -0.41, "bader_charges_e": {"O1": -1.02, "H2": 0.1, "H3": 0.52}, "work_function_eV": {"the_layer_alone": 3.68, "with_it": 3.71}, "wavenumbers_cm-1": "1147i 120 151 346 380 637 738 896 3574", "to_the_nearest_spectators_Å": ["O1–H(l) 2.52", "O1–H(l) 3.08", "H3–H(l) 3.56"], "structure_Å": "O1 0.00 0.00 2.00; H2 0.02 -1.17 1.18; H3 -0.93 -0.05 2.31; Ru(s) -0.10 0.46 -0.11; Ru(s) 1.26 -1.92 -0.14; H(l) -0.13 2.49 2.41; H(l) 2.95 -0.77 2.44; H(l) -4.06 1.64 2.43"}}, "notes": ["Some of the clean face's values are from a cell of another width."], "doubts": ["The barrier to getting through the layer from the gas has no estimate here, and may be what limits this step."], "run_times": ["a search for a fragment's layers with the learned potential PET-MAD (226 atoms): 4,389 s on 16 vCPUs (AMD EPYC).", "anneals by molecular dynamics, and relaxations with a learned potential, and not DFT (142 atoms): 111 s on one shared H100.", "relaxations with a learned potential, and not DFT (142 atoms): 1 s on one shared H100.", "rev-vdW-DF2 relaxation of a slab in our DFT code, 4 runs (142 atoms): 220 to 379 s each on 16 vCPUs (AMD EPYC).", "rev-vdW-DF2 single point on a slab in our DFT code, with a search for lower electronic states, 4 runs (142 to 145 atoms): 122 to 1,234 s each on 16 vCPUs (AMD EPYC, Intel Xeon).", "a search for a fragment's poses with the learned potential PET-MAD (103 atoms): 114 s on 16 vCPUs (AMD EPYC).", "a search for a step's saddles with the learned potential PET-MAD, 2 runs (103 to 145 atoms): 1,314 to 1,451 s each on 16 vCPUs (AMD EPYC, Intel Xeon).", "a search for a fragment's poses among spectators with the learned potential PET-MAD (145 atoms): 519 s on 16 vCPUs (AMD EPYC).", "rev-vdW-DF2 search for a saddle and its ends in our DFT code, with the learned potential PET-MAD choosing the steps (145 atoms): 2,071 s on 16 vCPUs (AMD EPYC).", "r²SCAN+rVV10 single point on a slab in our DFT code, with a search for lower electronic states, 2 runs (142 to 145 atoms): 384 to 654 s each on 16 vCPUs (AMD EPYC, Intel Xeon).", "optB88-vdW single point on a slab in our DFT code, with a search for lower electronic states, 2 runs (142 to 145 atoms): 134 to 143 s each on 16 vCPUs (AMD EPYC, Intel Xeon).", "RPBE single point on a slab in our DFT code, with a search for lower electronic states, 2 runs (142 to 145 atoms): 78 to 170 s each on 16 vCPUs (AMD EPYC, Intel Xeon).", "rev-vdW-DF2 force constants of an adsorbate by finite differences in our DFT code (145 atoms): 836 s on 16 vCPUs (Intel Xeon)."]}